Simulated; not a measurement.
{"title": "On bare bixbyite Y₂O₃(111), one Y atom takes 2 HCOO", "sort": "removal by an acid", "process": "A model of a step in thermal atomic layer etching. Materials and reagents are varied systematically, so this pair needn't be a known or workable etch.", "surface": "bare bixbyite Y₂O₃(111). The reacting atom is one of the top Y atoms, chosen for its low coordination. It starts with 5 O as neighbours.", "notation": "Each energy is that of its equation's right side less the left, so it's negative where energy is released. What isn't in square brackets is a gas.", "series": [{"series": "On oxides, a metal atom takes 2 HCOO", "what_changes": "the surface", "here": "bare bixbyite Y₂O₃(111)"}, {"series": "On the (111) face of a bixbyite oxide, a metal atom takes 2 HCOO", "what_changes": "the compound", "here": "Y₂O₃"}, {"series": "On bare bixbyite Y₂O₃(111), one Y atom takes 2 of an anionic ligand", "what_changes": "the ligand", "here": "HCOO"}, {"series": "On bare bixbyite Y₂O₃(111), one Y atom takes one HCOO after another", "what_changes": "their number", "here": 2}], "method": {"slab": "The slab was cut from the bulk crystal, with 3 trilayers, of which the lowest is held. Its back is bare and relaxed. For this record DFT relaxed all but the 40 held atoms of the slab's 120 (Y₄₈O₇₂), in a periodic cell of 14.97 by 14.97 Å at 120° (1.94 nm²) that is 27.5 Å high.", "dft": "Plane-wave PAW DFT in our DFT code, with a cutoff of 570 eV (around which the plane waves fade out), the Γ point alone, Gaussian smearing of 0.02 eV and a dipole correction. Each gas is one molecule in a box, at the same cutoff. Structures were converged on r²SCAN+rVV10's own forces, to 0.03 eV/Å unless a doubt says otherwise, by our optimiser, in which a learned potential only chooses the next point. Each energy is then a single point with a search for lower electronic states, magnetic ones included. The values in HSE06-D3(BJ), rev-vdW-DF2, RPBE and ωB97M-V are such single points on r²SCAN+rVV10's structures, and not those methods' own minima or saddles. RPBE has no dispersion term, so can put a state that dispersion binds, as it does a large adsorbed molecule, far too high.", "search": "Each changed surface was searched with the potential PET-MAD-S 1.6, learned from r²SCAN without spin, with D3(BJ) added, in 432 to 480 relaxations from random starts, short hot dynamics, ligands placed anew, hops of anions and hops of protons. Only forms in which every ligand is whole and bonded to the reacting atom, and no other metal atom has moved by over 1.6 Å, were counted. Those counts include a deeper search, from new starts and with more moves of anions, for the surface with 1 HCOO on its Y atom and 1 H on its O atoms and the surface with 2 HCOO on its Y atom and 2 H on its O atoms. More starts were then made from these states' forms and their relatives' (with other ligands, or more or fewer, on this slab or a like one), and most were first relaxed and ranked with a second learned potential. Such a start led DFT to the given form of [the surface with 2 HCOO on its Y atom and 2 H on its O atoms]. This record's counts and times leave out that ranking, and the starts that weren't kept. Molecules' shapes and spins were searched with the learned potential OrbMol-v2. DFT relaxed the lowest one or few of each, and its own lowest is given. A lower form may exist."}, "known_errors": ["This sort missed our check against whether acetylacetone etches oxide powders continuously, a little or not at all, which tests only an order. Over 9 cases, the energy of an atom's whole removal from one flat face in r²SCAN+rVV10 put 7 of 20 like pairs (35%) in the measured order, where the mark was 75% and chance gives 50%. So these energies alone don't tell which oxides an acid etches. No other acid was tested. Split afterwards, 4 of 6 pairs of one valence were right, but only 3 of the other 14. The likely reason is that these energies lack the entropy of the gas that is used up, and so favour a metal that takes more ligands.", "A search with twice the effort and another seed led DFT to a form of one of the changed surfaces over 0.1 eV lower in 11 of 46 repeated cases (by up to 1.33 eV). Those repeats were made without any deeper search. On halides, slabs with 1.5 to 2.1 times the atoms changed 12 cases' energies by 0.076 eV on average (2.1% of their mean size), and by at most 0.22. VASP, on the same structures and where it found the same total moments, changed 26 cases' energies by 0.035 eV on average (1.3% of their mean size), and by at most 0.18. A finer k-mesh changed 24 cases' energies by 0.007 eV on average (0.2% of their mean size), and by at most 0.08.", "With two or more ligands on the atom, one search alone can miss a far lower form. ", "Molecules and crystals passed our check of the changes between like cases, against measured or tabulated enthalpies, which include the vibrations that these energies lack. r²SCAN+rVV10's mean errors, with their shares of the enthalpies' mean size, were 0.17 eV (5%) for 19 sublimations of halides, 0.10 eV (9%) for 13 gaseous dimers and adducts, 0.31 eV (33%) for 9 gas reactions that each exchange two to four F for Cl (half of it from InF₃ alone) and 0.33 eV (35%) for 4 reactions that form gaseous acetylacetonates. In the first two groups its values mostly lie above the enthalpies. On r²SCAN+rVV10's structures the four shares were 4, 8, 50 and 52% in HSE06-D3(BJ); 11, 10, 39 and 46% in rev-vdW-DF2; 43, 42, 41 and 53% in RPBE; 4, 5, 35 and 24% in ωB97M-V.", "Energies are electronic ones, extrapolated to no smearing, with no zero-point, thermal or entropy terms and no spin–orbit coupling. They hold for this slab and coverage, and the slab's size wasn't varied for this case.", "These are differences between minima. No barrier was calculated, nor any decomposition of the ligands, and each gas is the one written molecule, though some would condense or form larger ones."], "values": [{"quantity": "energy to take up the last ligand from its acid", "definition": "[the surface with 1 HCOO on its Y atom and 1 H on its O atoms] + HCOOH → [the surface with 2 HCOO on its Y atom and 2 H on its O atoms]", "eV": {"r²SCAN+rVV10": -2.56, "HSE06-D3(BJ)": -2.51, "rev-vdW-DF2": -2.3, "RPBE": -1.7, "ωB97M-V": -2.67}, "agreement": "The 4 methods with dispersion agree on the sign, and span 0.37 eV, or 14% of r²SCAN+rVV10's value. RPBE, without dispersion, has the same sign as r²SCAN+rVV10."}], "notes": ["In the search for the surface with 1 HCOO on its Y atom and 1 H on its O atoms, the learned potential met a form 0.70 eV below its own lowest, in which a ligand was no longer bonded to the reacting atom, and which DFT didn't calculate (DFT met a form 0.49 eV lower in which a ligand was no longer bonded to the reacting atom). That form was passed over, so the state may be metastable.", "In the search for the surface with 2 HCOO on its Y atom and 2 H on its O atoms, the learned potential met a form 0.78 eV below the given one, in which a ligand was no longer bonded to the reacting atom, and which DFT didn't calculate. That form was passed over, so the state may be metastable.", "With 2 HCOO, 1 of the surface's own O has changed site. That state's energy includes this, on which the methods can differ much."], "states": {"about": "All of these are r²SCAN+rVV10's, unless a key names another method. An atom's number is its place in the cell, and a bonded neighbour is any atom within about 1.3 times the sum of the covalent radii. A slab's gap and edges are those of the whole thin slab at its k-points, surface states and underside included, so they aren't the material's own. The dipole is the whole cell's, and is positive where its positive end is on top. Numbers differ from state to state. Positions are those of the reacting atom, its ligands and their bonded neighbours, or of the atoms around a vacancy, with the vacuum along +z.", "each": [{"state": "the starting surface", "formula": "Y₄₈O₇₂", "bonded_neighbours_Å": {"Y106": "O115 2.18, O80 2.20, O111 2.24, O109 2.24, O88 2.40"}, "bonds_that_tie_it_to_the_surface_Å": {"Y106": [2.18, 2.2, 2.24, 2.24, 2.4]}, "bader_charges_e": {"Y106": 2.19}, "gap_eV": {"r²SCAN+rVV10": 3.51, "HSE06-D3(BJ)": 4.38}, "band_edges_from_the_vacuum_eV": {"r²SCAN+rVV10": {"highest_filled": -5.7, "lowest_empty": -2.19}, "HSE06-D3(BJ)": {"highest_filled": -6.37, "lowest_empty": -1.99}}, "dipole_e_Å": 0.0, "positions_Å": "O80 9.28 3.36 11.06; O88 9.46 0.75 12.39; Y106 9.36 3.00 13.22; O109 7.29 2.23 13.59; O111 9.39 5.20 13.59; O115 11.37 2.33 13.72"}, {"state": "the surface with 1 HCOO on its Y atom and 1 H on its O atoms", "formula": "Y₄₈CH₂O₇₄", "other_starts_relaxed_by_dft_lie_higher_by_eV": [0.33, 0.33], "bonded_neighbours_Å": {"Y106": "O109 2.16, O111 2.24, O80 2.26, O88 2.32, O115 2.40, O124 2.50", "H121": "O115 0.96"}, "bonds_that_tie_it_to_the_surface_Å": {"Y106": [2.16, 2.24, 2.26, 2.32, 2.4]}, "ligands'_bonds_to_metal_atoms_Å": ["HCOO: O122–Y99 2.50, O122–Y103 2.76, O124–Y106 2.50"], "rise_from_its_starting_place_Å": 0.06, "bader_charges_e": {"Y106": 2.23, "O122": -1.33, "O124": -1.29, "sum over the ligands": -0.87}, "gap_eV": {"r²SCAN+rVV10": 3.54, "HSE06-D3(BJ)": 4.4}, "dipole_e_Å": 0.02}, {"state": "the surface with 2 HCOO on its Y atom and 2 H on its O atoms", "formula": "Y₄₈C₂H₄O₇₆", "other_starts_relaxed_by_dft_lie_higher_by_eV": [0.25, 0.25, 0.43, 1.1], "bonded_neighbours_Å": {"Y106": "O115 2.17, O109 2.20, O88 2.24, O80 2.25, O123 2.46, O127 2.47", "H121": "O111 0.96", "H122": "O119 0.96"}, "bonds_that_tie_it_to_the_surface_Å": {"Y106": [2.17, 2.2, 2.24, 2.25]}, "ligands'_bonds_to_metal_atoms_Å": ["HCOO: O123–Y106 2.46, O125–Y99 2.50, O125–Y103 2.82", "HCOO: O127–Y101 2.83, O127–Y104 2.49, O127–Y106 2.47, O129–Y101 2.45"], "rise_from_its_starting_place_Å": 0.04, "bader_charges_e": {"Y106": 2.21, "O123": -1.28, "O125": -1.34, "O127": -1.35, "O129": -1.27, "sum over the ligands": -1.71}, "gap_eV": {"r²SCAN+rVV10": 3.57, "HSE06-D3(BJ)": 4.43}, "band_edges_from_the_vacuum_eV": {"r²SCAN+rVV10": {"highest_filled": -5.56, "lowest_empty": -1.99}, "HSE06-D3(BJ)": {"highest_filled": -6.22, "lowest_empty": -1.78}}, "dipole_e_Å": 0.15, "positions_Å": "O80 9.28 3.47 11.14; O88 9.55 0.78 12.24; Y99 7.50 -0.01 13.08; Y101 11.42 6.56 13.05; Y103 11.52 0.14 13.22; Y104 7.53 6.67 13.22; Y106 9.35 2.76 13.27; O109 7.24 2.16 13.42; O111 16.76 5.23 14.35; O115 11.42 2.31 13.70; O119 14.93 2.06 14.26; H121 16.70 5.33 15.30; H122 14.72 2.03 15.19; O123 9.21 2.14 15.65; C124 9.25 0.91 15.81; O125 9.23 0.03 14.88; H126 9.31 0.53 16.85; O127 9.25 5.09 14.09; C128 9.80 5.42 15.22; O129 10.54 6.40 15.33; H130 9.59 4.77 16.08"}, {"state": "HCOOH", "formula": "CH₂O₂", "bonded_neighbours_Å": {"H1": "O2 0.97"}, "bader_charges_e": {"H1": 0.59, "O4": -1.21}}]}, "run_times": ["r²SCAN+rVV10 relaxation in our DFT code, with the learned potential PET-MAD choosing the steps, 13 runs (120 to 130 atoms): 65 to 414 s each on 16 vCPUs (AMD EPYC, AMD EPYC 9755, Intel Xeon).", "r²SCAN+rVV10 single point in our DFT code, with a search for lower electronic states, 13 runs (120 to 130 atoms): 135 to 469 s each on 16 vCPUs (AMD EPYC, AMD EPYC 9755, Intel Xeon).", "search for low forms with the learned potential PET-MAD and D3(BJ), 6 runs (122 to 130 atoms): 1,345 to 3,203 s each on 16 vCPUs (AMD EPYC, Intel Xeon).", "search for low forms with the learned potential PET-MAD and D3(BJ) (120 atoms): 2,345 s on 32 vCPUs (AMD EPYC).", "rev-vdW-DF2 single point in our DFT code, with a search for lower electronic states, 3 runs (120 to 130 atoms): 75 to 164 s each on 16 vCPUs (AMD EPYC, AMD EPYC 9755, Intel Xeon).", "RPBE single point in our DFT code, with a search for lower electronic states, 3 runs (120 to 130 atoms): 60 to 148 s each on 16 vCPUs (AMD EPYC, AMD EPYC 9755, Intel Xeon).", "HSE06-D3(BJ) single point in our DFT code, with a search for lower electronic states (120 atoms): 18 s on one H200.", "ωB97M-V single point in our DFT code, with a search for lower electronic states (120 atoms): 44 s on one H200.", "HSE06-D3(BJ) single point in our DFT code, with a search for lower electronic states (125 atoms): 1,087 s on 16 vCPUs (Intel Xeon).", "a run of our DFT code that needed more memory (125 atoms): 2,305 s on 16 vCPUs (Intel Xeon).", "ωB97M-V single point in our DFT code, with a search for lower electronic states (125 atoms): 2,657 s on 32 vCPUs (AMD EPYC 9755).", "HSE06-D3(BJ) single point in our DFT code, with a search for lower electronic states (130 atoms): 23 s on one H100.", "ωB97M-V single point in our DFT code, with a search for lower electronic states (130 atoms): 57 s on one H100.", "search for a molecule's low forms with the learned potential OrbMol-v2 (5 atoms): 11 s on 8 vCPUs (AMD EPYC).", "r²SCAN+rVV10 relaxation of a molecule in our DFT code, with the learned potential OrbMol-v2 choosing the steps (5 atoms): 16 s on 16 vCPUs (AMD EPYC).", "r²SCAN+rVV10 single point of a molecule in our DFT code, with a search for lower electronic states (5 atoms): 40 s on 8 vCPUs (AMD EPYC).", "rev-vdW-DF2 single point of a molecule in our DFT code, with a search for lower electronic states (5 atoms): 21 s on 8 vCPUs (AMD EPYC).", "RPBE single point of a molecule in our DFT code, with a search for lower electronic states (5 atoms): 13 s on 8 vCPUs (AMD EPYC).", "HSE06-D3(BJ) single point of a molecule in our DFT code, with a search for lower electronic states (5 atoms): 28 s on 8 vCPUs (AMD EPYC).", "ωB97M-V single point of a molecule in our DFT code, with a search for lower electronic states (5 atoms): 72 s on 8 vCPUs (AMD EPYC)."]}